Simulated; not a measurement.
{"formula": "CsK2InCl6", "space_group": "R3", "property": "refractive index and optical absorption", "method": {"name": "r²SCAN+rVV10 by independent particles, moved to HSE06's gap, without excitons, local fields, phonons or spin–orbit coupling", "program": "dft", "known_error": "In our tests on 54 crystals with direct gaps over 1.2 eV, it missed the refractive index measured below the gap by 3% on average, while Abbe numbers were about a quarter too high, and absorption near the edge was often only half the measured."}, "notes": ["The onsets rest on HSE06's gap, which is too narrow in such halides, and leave out excitons, which lower a real edge and so take back part of that error. In our tests on five, that gap lay from 1.5 eV under the measured edge of absorption to 0.3 above it.", "The remaining notes are on the crystal's structure and ground state.", "The gap of a halide in r²SCAN+rVV10 is typically 25 to 35% too narrow, by our tests."], "values": {"refractive_index_at_long_wavelengths": 1.61, "electronic_permittivity": 2.58, "refractive_index_at_589_nm": 1.63, "refractive_index_at_589_nm_by_polarisation": {"across c": 1.63, "along c": 1.62}, "birefringence_at_long_wavelengths": 0.005, "birefringence_at_589_nm": 0.005, "abbe_number": 41, "onset_of_direct_absorption_at_1_per_μm_eV": 5.49, "onset_above_band_gap_eV": 0.21, "onset_of_direct_absorption_at_10_per_μm_eV": 5.65, "direct_absorption_at_589_nm_per_μm": 0, "efficiency_of_an_ideal_solar_cell_0.5_μm_thick_by_direct_absorption_percent": 0.0}, "structure": {"cell": {"a": 7.666, "c": 19.747}, "sites": [["Cs", "3a", 0, 0, 0], ["K", "3a", 0, 0, 0.2011], ["K", "3a", 0, 0, 0.7208], ["In", "3a", 0, 0, 0.5167], ["Cl", "9b", 0.0656, 0.3827, 0.1129], ["Cl", "9b", 0.0823, 0.6867, 0.2626]], "relaxed_in": "r²SCAN+rVV10", "starting_structure": "a calculated one from the Alexandria database"}, "ground_state": {"method": "r²SCAN+rVV10", "program": "dft", "energy_above_hull_meV_per_atom": 67, "magnetic_order": "none"}, "notes_on_the_results": {"notes": ["Every transition is moved up by 0.85 eV, which makes the least direct gap 5.44 eV, as in HSE06. The band gap in HSE06 is 5.27 eV, and without phonons nothing is absorbed between the two.", "The transition across r²SCAN+rVV10's least direct gap, at Γ, is weak: its Kane energy 2|p|²/m is 0.41 eV, as a mean over polarisations (0.48 across c and 0.28 along c). That is summed over the 3 transitions within about 0.03 eV of the lowest. The first transition at that point whose mean Kane energy is 1 eV or more lies 0.08 eV higher.", "The polarisations' onsets lie close together: their spread, from where one reaches 1 per μm to where all do, is 0.02 eV.", "Up to 12 eV, the mean ε₂, smoothed by 0.1 eV, has peaks of 1.4 at 6.0 eV, 5.0 at 7.7 eV, 3.4 at 8.9 eV and 3.0 at 10.4 eV."]}, "run_times": {"this_property": ["HSE06 single point with band energies (10 atoms, 16 k-points, bands at 2 k-points): 13 s on 16 vCPUs (AMD EPYC).", "r²SCAN+rVV10 single point with independent-particle optics (10 atoms, 4×4×4 k-mesh, 99 bands, k·p interpolation between the k-points): 56 s on 4 vCPUs (Intel Xeon).", "r²SCAN+rVV10 single point with independent-particle optics (10 atoms, 4×4×4 k-mesh, 1 k-point for the optics, 32 empty bands): 66 s on 4 vCPUs (Intel Xeon).", "Together these used 12 vCPU-minutes."]}}